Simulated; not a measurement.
{"formula": "AgIn4SnS8", "space_group": "R3m", "property": "Mössbauer parameters", "of": {"nucleus": "119Sn"}, "method": {"name": "r²SCAN", "program": "dft", "known_error": "In our tests its isomer shifts missed 27 measured ones by 0.12 mm/s on average, and its splittings were typically a quarter off, and too large for tin(II)."}, "notes": ["The parameters are for atoms at rest. Velocities are for the γ ray of 23.87 keV. The splitting has the sign of eQVzz, for the excited level's tabulated quadrupole moment Q of −132 mb (Stone, IAEA, INDC(NDS)-0833, 2021).", "The isomer shift is against CaSnO₃ or SnO₂, from the density at the nucleus by a straight line that is fitted to the measured shifts of 27 sites. How well it ranks similar crystals hasn't been tested.", "Spin–orbit coupling is left out, which can move the gradients at and beside In and Sn. In our tests it moved some heavy elements' by next to nothing, and Bi's in Bi₂Se₃ by over half."], "values": {"sites": {"Sn": {"isomer_shift_mm_per_s": 2.37, "quadrupole_splitting_mm_per_s": 0.18, "Vzz_1e21_V_per_m2": -2.15, "asymmetry": 0, "Vzz_axis": "along c"}}}, "structure": {"cell": {"a": 7.773, "c": 18.761}, "sites": [["Ag", "3a", 0, 0, 0], ["In", "3a", 0, 0, 0.2458], ["In", "9b", 0.1731, 0.8269, 0.456], ["Sn", "3a", 0, 0, 0.6297], ["S", "3a", 0, 0, 0.3824], ["S", "3a", 0, 0, 0.8658], ["S", "9b", 0.1573, 0.8427, 0.7106], ["S", "9b", 0.1774, 0.8226, 0.2035]], "relaxed_in": "r²SCAN", "starting_structure": "a calculated one from the Alexandria database"}, "ground_state": {"method": "r²SCAN", "program": "dft", "energy_above_hull_meV_per_atom": 36, "magnetic_order": "none"}, "notes_on_the_results": {"notes": ["By Löwdin's projections, Sn's valence shell holds 1.46 s and 1.83 p electrons, of which the p orbital along the axis of Vzz holds 0.62 electrons, and the two across it 0.61 each on average. These counts move charge from anions to cations, so they compare only between sites with like neighbours, and to about 0.03 electron. In our tests an imbalance of under 0.2 electron followed the gradient poorly. In a few test crystals an s electron was worth about +3.6 mm/s of shift, and a p electron −0.4."]}, "run_times": {"this_property": ["r²SCAN single point with electric field gradients, 2 runs (14 atoms): 10 s (7×7×7 k-mesh) and 21 s (676 k-points) on 16 vCPUs (AMD EPYC).", "r²SCAN single point (14 atoms, 7×7×7 k-mesh): 13 s on 16 vCPUs (AMD EPYC).", "Together these used 12 vCPU-minutes."]}}